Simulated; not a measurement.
{"formula": "TlBaLaBr6", "space_group": "P-31c", "property": "electric field gradients and quadrupole couplings", "method": {"name": "r²SCAN+rVV10", "program": "dft", "known_error": "In our tests on 74 crystals, 83 quadrupole couplings of various elements lay typically 10% from the measured ones, and within 25% four times in five, though small ones can be far off."}, "notes": ["The gradients are for atoms at rest. Vzz is the tensor's principal value of largest size. A coupling is the size of eQVzz/h, for the isotope's tabulated quadrupole moment Q (Stone, IAEA, INDC(NDS)-0833, 2021).", "Spin–orbit coupling is left out, which can move the gradients at and beside Tl. In our tests it moved some heavy elements' by next to nothing, and Bi's in Bi₂Se₃ by over half.", "We haven't compared a gradient at Tl with measurement, so the known error doesn't cover it.", "The remaining notes are on the crystal's structure and ground state.", "Without spin–orbit coupling, the gap in r²SCAN+rVV10 of a halide of Tl or Pb is typically about 10% too narrow.", "With spin–orbit coupling a gap in r²SCAN+rVV10 is usually too narrow, so it needn't be nearer the real one than the gap without."], "structure": {"cell": {"a": 8.082, "c": 12.892}, "sites": [["Tl", "2b", 0, 0, 0], ["Ba", "2c", "1/3", "2/3", 0.25], ["La", "2d", "2/3", "1/3", 0.25], ["Br", "12i", 0.0253, 0.3693, 0.6232]], "relaxed_in": "r²SCAN+rVV10", "starting_structure": "a calculated one from the Alexandria database"}, "values": {"sites": {"Tl": {"Vzz_1e21_V_per_m2": 4.46, "asymmetry": 0.0}, "Ba": {"Vzz_1e21_V_per_m2": 4.73, "asymmetry": 0.0, "isotope": "137Ba", "quadrupole_coupling_size_MHz": 27.0, "highest_NQR_line_MHz": 13.5}, "La": {"Vzz_1e21_V_per_m2": 2.74, "asymmetry": 0.0, "isotope": "139La", "quadrupole_coupling_size_MHz": 13.6, "highest_NQR_line_MHz": 2.92}, "Br": {"Vzz_1e21_V_per_m2": -6.88, "asymmetry": 0.71, "Vzz_axis": "at 80° to its shortest bond (to La)", "isotope": "79Br", "quadrupole_coupling_size_MHz": 51.3, "highest_NQR_line_MHz": 27.8}}}, "ground_state": {"method": "r²SCAN+rVV10", "program": "dft", "energy_above_hull_meV_per_atom": 116, "magnetic_order": "none"}, "notes_on_the_results": {"notes": ["By Löwdin's projections, Br's p orbital along the axis of Vzz holds 1.87 electrons, and the two across it 1.78 each on average. These counts move charge from anions to cations, so they compare only between sites with like neighbours, and to about 0.03 electron. In our tests an imbalance of under 0.2 electron followed the gradient poorly."]}, "run_times": {"this_property": ["r²SCAN+rVV10 single point with electric field gradients (18 atoms, 75 k-points): 19 s on 16 vCPUs (Intel Xeon).", "r²SCAN+rVV10 single point (18 atoms, 75 k-points): 22 s on 16 vCPUs (Intel Xeon).", "Together these used 11 vCPU-minutes."]}}